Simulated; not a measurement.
{"film": "amorphous In–Ga–Zn oxide (In:Ga:Zn = 2:3:1)", "defect": "one added H", "method": "Plane-wave PAW DFT in VASP 6.6.1, with the potentials In_d, Ga_d_GW, Zn, O and H, at 450 eV, in a periodic amorphous cell of about 72 metal atoms, made self-consistent at the one k-point (¼, ¼, ¼). Each run begins with a rough one in PBEsol, which in a charged cell gives a BRMIX warning, as it starts from neutral atoms. Every run is a single point at a structure that r²SCAN relaxed in our DFT code, in a cell that a learned potential had quenched. A defect's structure is a minimum from a search about one site. It needn't be the lowest there, nor its charge the stable one. The cell has one defect for about 100 O, and a uniform background cancels any charge. Its O are matched to the perfect film's by the least movement, which also names any vacant site, and a distance from the defect is from the nearest of that site and its H. r²SCAN and LAK are meta-GGAs, and HSE06 is a screened hybrid. A quadrupole coupling, as NMR sees it, is C_Q = eQV_zz/h, where V_zz is the largest principal value in size of the electric field gradient at the nucleus, with the atoms at rest and no spin. η is that tensor's asymmetry, from 0 to 1, and near 1 the sign of C_Q means little. Q is 2.85783 for ²H, −25.58 for ¹⁷O, 772 for ¹¹⁵In, 107 for ⁷¹Ga and 122 for ⁶⁷Zn, in mb (Pyykkö, Mol. Phys. 116, 1328, 2018), the last good to 8%. The cores are frozen, so their polarisation is left out. The atoms described are any H, any hydroxyl's O, the nearest metal to any H on metal and, where electrons are trapped, the nearby metal or pair of metals whose spheres gain most s electrons in r²SCAN. Beside an H, those must also match the metals that hold the electrons in our DFT code. If that leaves no O or no metal, the most changed one is added, which is that within 4 Å whose 1s level the defect moves most, up or down. In, Ga and Zn count as bonded to O within 2.65, 2.35 and 2.5 Å, and to H within 2.45, 2.2 and 2.25, and H to O within 1.3.", "film's_making": "The film is modelled by 8 cubic, periodic and stoichiometric cells of 174 atoms, with no surface and no hydrogen of their own. A learned potential cooled each from a melt, at 10 K/ps from 1,900 to 700 K, at no pressure. r²SCAN relaxed the cells to zero pressure, though a cube keeps a shear stress of about 1 GPa, and aged them: it put a vacancy (neutral, and +2) or a proton at each O, or a hydride beside each metal atom, relaxed, undid that and relaxed again, and kept any form that was over 0.04 eV lower with no O–O or metal–metal bond. A wider search can still find lower ones. A sputtered or ALD film isn't made so, and its structure may differ.", "known_errors": "Against PySCF's r²SCAN with all electrons in 11 small molecules, the gradients at In, Ga and Zn were on average 10 to 12% too small with the usual potentials, and 2 to 4% with semicore ones, which free the next s and p shells. With either they were about 4% too small at O, and 3% too large at H. In four cells of amorphous InGaZnO₄, semicore potentials raised In's by 10%, Ga's by 9% and Zn's by 4%. No value here is corrected for that. In five defects' cells with the usual potentials, a cutoff of 600 eV or four k-points moved an element's in r²SCAN by under 1% on average. No larger cell was tried, and no second code has repeated a film.", "lab_check": "Against seven measured couplings of Zn, Ga and O in crystalline oxides and hydroxides, r²SCAN's median miss was 20%, which misses our bar of 15%, LAK's 20% and HSE06's 18%. r²SCAN's were 20 to 26% too small at three Ga, 43% at the one Zn, and up to 17% too large at three O. With semicore potentials, which we tried afterwards, its median miss was 18%. We found none at In or H, or in a film.", "series": "Quadrupole couplings: added H atoms in amorphous In–Ga–Zn oxide (In:Ga:Zn = 2:3:1)", "cell": {"name": "cell 7, site 98", "atoms_with_no_defect": "In24 Ga36 Zn12 O102", "side_Å": 12.98, "film's_density_g/cm³": 5.81}, "charge": "−1", "hydrogen_is": "H on metal", "atoms_within_4_Å_of_the_defect_or_described_below,_by_their_numbers_in_this_cell,_xyz_in_Å": "H 174: 0.00 0.00 0.00; Ga 28: -0.42 0.02 -1.61; Zn 62: -0.70 0.50 1.45; Ga 50: 2.21 0.67 0.99; O 98: 1.36 2.14 0.23; O 109: -1.96 -0.97 -1.32; O 87: 1.10 0.20 2.40; O 105: 1.14 -0.06 -2.60; O 111: -0.88 1.75 -2.07; O 155: -1.37 -1.13 2.35; O 90: 1.10 -2.41 1.39; O 114: 3.16 -0.40 -0.09; O 112: -1.54 1.99 2.30; O 96: -3.12 1.57 -0.03; In 2: -0.91 -3.01 1.59; In 22: 0.36 3.32 -1.39; Ga 25: -3.40 0.27 -1.22; Zn 64: 3.05 -0.32 -1.95; Ga 51: 1.97 -1.73 2.87", "about_this_form": ["This form came from a search for H on metal, which usually isn't the lowest at this charge: in r²SCAN a hydroxyl beside a metal–metal bond is often lower.", "The film doesn't go back once this defect is undone, so its changes include a lasting rearrangement."], "nuclei": [{"nucleus": "²H of atom 174", "is": "an H on metal", "neighbours_(and_how_many_O_each_metal_has)": "Ga at 1.67 Å (3 O), Zn at 1.69 Å (3 O); nearest O at 2.55 and 2.55 Å", "C_Q_MHz": {"r²SCAN": 0.08, "LAK": 0.083, "HSE06": 0.083}, "η": {"r²SCAN": 0.27, "LAK": 0.27, "HSE06": 0.27}}, {"nucleus": "¹⁷O of atom 98", "is": "the most changed O within 4 Å", "neighbours_(and_how_many_O_each_metal_has)": "Ga at 1.86 Å (4 O), Ga at 1.93 Å (5 O), In at 2.24 Å (6 O)", "from_the_defect_Å": 2.55, "in_the_perfect_film": "Ga at 1.88 Å (4 O), Ga at 1.95 Å (4 O), Zn at 2.06 Å (4 O), In at 2.54 Å (6 O)", "moved_from_there_Å": 1.45, "in_the_perfect_film_in_r²SCAN": {"C_Q_MHz": -2.06, "η": 0.15}, "C_Q_MHz": {"r²SCAN": 3.43, "LAK": 3.17, "HSE06": 3.69}, "η": {"r²SCAN": 0.63, "LAK": 0.65, "HSE06": 0.62}}, {"nucleus": "⁷¹Ga of atom 28", "is": "the nearest metal to an H on metal", "neighbours": "O at 1.84, 1.84 and 1.86 Å; H at 1.67 Å; nearest metal Ga at 3.01 Å", "from_the_defect_Å": 1.67, "in_the_perfect_film": "O at 1.81, 1.83, 1.84 and 1.95 Å; nearest metal Zn at 2.97 Å", "moved_from_there_Å": 0.25, "in_the_perfect_film_in_r²SCAN": {"C_Q_MHz": -26.3, "η": 0.57}, "C_Q_MHz": {"r²SCAN": -21.4, "LAK": -21.2, "HSE06": -22.5}, "η": {"r²SCAN": 0.72, "LAK": 0.72, "HSE06": 0.7}}], "other_atoms_within_4_Å": {"columns": "the atom (and its neighbours), its distance from the defect in Å, C_Q in MHz in the perfect film in r²SCAN, the same here in r²SCAN, LAK and HSE06, and η here in r²SCAN", "rows": ["Zn 62 (3 O and 1 H, was 4 O) 1.69 10.2 -16.7 -17.0 -17.3 0.67", "Ga 50 (4 O) 2.51 -20.6 -22.6 -22.8 -23.6 0.83", "O 109 (InGa2, was Ga2) 2.55 -4.61 6.31 5.97 6.50 0.50", "O 87 (InGa2Zn, was InGa2) 2.64 3.96 1.77 1.74 -1.79 0.95", "O 105 (InGaZn) 2.83 -5.21 -5.89 -5.58 -6.14 0.82", "O 111 (In2Ga) 2.85 3.97 5.24 4.82 5.52 0.18", "O 155 (InGaZn2) 2.95 -1.38 -1.23 -1.11 -1.30 0.72", "O 90 (InGa2) 2.99 4.01 4.28 3.93 4.47 0.93", "O 114 (InGaZn) 3.18 5.43 5.23 4.86 5.44 0.73", "O 112 (InGaZn) 3.42 4.44 5.72 5.40 5.91 0.28", "O 96 (Ga2, was Ga2Zn) 3.49 5.14 -6.23 -5.89 -6.47 0.63", "In 2 (5 O) 3.53 294 272 269 283 0.22", "In 22 (6 O) 3.62 290 186 184 -196 1.00", "Ga 25 (4 O) 3.62 20.6 -23.3 -23.4 -24.4 0.97", "Zn 64 (4 O) 3.63 -21.2 -21.0 -21.2 -21.8 0.42", "Ga 51 (5 O) 3.88 13.4 23.9 24.4 24.7 0.53"]}, "run_times": ["r²SCAN ground state, with core levels and field gradients, in VASP, 2 runs (174 to 175 atoms): 748 to 882 s each on 16 vCPUs (AMD EPYC).", "LAK ground state, with core levels and field gradients, in VASP (175 atoms): 745 s on 16 vCPUs (AMD EPYC).", "HSE06 ground state, with core levels and field gradients, in VASP (175 atoms): 7,384 s on 16 vCPUs (Intel Xeon)."]}